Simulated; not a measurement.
{"material": "amorphous Sn₅₄Ga₂₁Al₁₃In₁₂ oxide", "family": "amorphous oxide semiconductors", "design": {"base": "Sn", "second": "In", "second_percent": 12, "third": "Ga", "third_percent": 21, "fourth": "Al", "fourth_percent": 13}, "nominal_atomic_percent": {"Al": 4.69, "Ga": 7.58, "In": 4.33, "O": 63.9, "Sn": 19.49}, "method": "One cell of this glass, which learned potentials quenched from the melt and DFT then relaxed. One cell's values scatter about the glass's. Springs kept the hot anions from pairing. So fast a quench leaves more disorder than a real glass has, and the composition may really crystallise or unmix. VASP then calculated the cells in r²SCAN+rVV10 at one k-point, without spin. A cell counts as relaxed if no force is over 0.15 eV/Å. A learned potential proposes how the ions follow a strain or a field, and directions in which it slides are pinned. That can leave one cell's modulus a fifth too high. The moduli are Voigt's averages, an upper bound. Neighbours are counted within 1.32 times the cation's usual distance to its three nearest anions, and their means are over the cations. The mean bond length averages each kind of bond's median. The formation energy is from the elements' crystals and molecules, whose runs had their own cutoff and k-meshes, with no correction. The electrons' responses are plain r²SCAN's. ε∞ is from our DFT code, by perturbation theory on a 3×3×3 mesh, with the cells as VASP had relaxed them. The ions' part of κ is VASP's, with Born charges from a finite field at one k-point. The spectrum is VASP's, of independent electrons on a 3×3×3 mesh, with the empty bands raised by HSE06's shift. Tauc's line is fitted where α is 30,000 to 200,000 per cm, and no gap is given where it ends well below the cells' lowest transitions. The index is at 633 nm, from our DFT code's ε∞, with that spectrum's dispersion.", "check_against_measurements": {"summary": "Against measurements on dense films and bulk glasses of oxides and oxynitrides, this method's mean error, and its root-mean-square error in a change, were: density 1% low and 5% (45 cases); Young's modulus 18% low and 21% (29 cases); index 1% high and 3% (34 cases); dielectric constant κ 3% low and 37% (76 cases); Tauc gap 13% low and 23% (31 cases, and 1 with no value). Over amorphous materials of all sorts, they were 1% high and 2% for 50 bond lengths, and 1% high and 13% for 53 coordination numbers. No formation energy or thermal conductivity was compared. Those cases had ε∞ from VASP's finite field at one k-point, so the index and κ with our DFT code's ε∞ haven't been compared with measurements.", "properties": {"density": {"bar": "met", "least_change_taken_as_resolved": "12%"}, "Young's modulus": {"bar": "missed, with an error in a change of 21% (23% among films), against a bar of 11% and 64% for predicting no change", "least_change_taken_as_resolved": "26%"}, "refractive index": {"bar": "missed, with an error in a change of 4.1% among films, against a bar of 3.5% and 19% for predicting no change", "least_change_taken_as_resolved": "7%"}, "dielectric constant κ": {"bar": "missed, with an error in a change of 37% (45% among films), against a bar of 15% and 90% for predicting no change", "least_change_taken_as_resolved": "57%"}, "mean bond length": {"bar": "missed, with an error in a change of 2.7% among films, against a bar of 2% and 22% for predicting no change", "least_change_taken_as_resolved": "4%"}, "mean coordination number": {"bar": "missed, with an error in a change of 13% (15% among films), against a bar of 10% and 69% for predicting no change", "least_change_taken_as_resolved": "17%"}}}, "atoms_in_the_cell": {"Al": 5, "Ga": 7, "In": 4, "O": 62, "Sn": 19}, "density_g_per_cm3": 6.001, "youngs_modulus_gpa": 121.55, "mean_coordination": 5.457, "mean_bond_length_angstrom": 2.008, "formation_energy_ev_per_atom": -1.986, "static_dielectric_constant": 16.74, "refractive_index": 2.031, "bulk_modulus_gpa": 119.222, "shear_modulus_gpa": 45.693, "electronic_dielectric_constant": 3.965, "hse06_gap_between_levels_at_gamma_ev": 2.826, "failures": [], "structure_from_the_learned_potential": {"cubic_cell_side_angstrom": 10.645, "positions_angstrom": {"Al": [[5.258, 6.319, 6.384], [5.1, 3.962, 10.295], [1.937, 4.977, 5.329], [7.076, 7.262, 4.017], [9.317, 0.804, 5.315]], "Ga": [[6.484, 1.89, 6.14], [7.165, 4.232, 8.216], [7.767, 1.623, 0.713], [6.911, 9.414, 9.827], [4.131, 3.035, 4.335], [0.422, 5.786, 7.758], [0.989, 10.371, 4.09]], "In": [[9.938, 3.845, 10.632], [8.914, 9.372, 2.307], [3.697, 8.212, 4.437], [0.964, 2.888, 3.49]], "O": [[0.577, 1.561, 8.625], [6.412, 5.144, 9.764], [5.008, 1.813, 3.208], [9.425, 5.282, 6.959], [7.097, 8.825, 3.158], [2.46, 3.301, 5.065], [0.772, 7.597, 10.493], [5.544, 3.136, 8.576], [6.058, 8.08, 0.16], [2.689, 6.183, 4.274], [3.504, 4.495, 9.445], [8.903, 5.44, 0.897], [6.751, 5.783, 7.119], [7.644, 0.457, 2.046], [0.075, 3.977, 1.956], [4.794, 9.868, 9.508], [8.463, 6.133, 4.509], [9.775, 10.343, 3.987], [4.76, 10.415, 1.831], [3.257, 1.719, 8.037], [2.07, 6.145, 1.417], [8.593, 3.281, 8.986], [7.317, 0.828, 4.855], [7.137, 0.675, 9.798], [7.62, 8.238, 5.654], [5.872, 0.548, 7.316], [2.987, 3.464, 2.569], [1.516, 4.506, 6.985], [0.598, 0.378, 5.813], [0.537, 5.033, 9.489], [9.942, 10.141, 9.408], [3.92, 5.265, 6.474], [1.925, 1.691, 0.561], [3.639, 7.46, 9.985], [8.281, 3.876, 3.368], [1.823, 8.791, 3.695], [8.651, 0.749, 6.952], [0.1, 9.848, 1.472], [2.464, 9.489, 0.943], [9.926, 2.431, 4.883], [2.879, 9.552, 6.598], [0.241, 4.894, 4.48], [8.508, 6.657, 9.185], [2.044, 6.827, 8.115], [5.482, 6.996, 4.788], [4.823, 2.676, 5.999], [1.991, 1.055, 3.285], [5.107, 4.568, 3.815], [7.405, 8.855, 8.138], [6.972, 6.305, 2.337], [5.08, 9.801, 4.862], [4.598, 2.181, 0.128], [10.241, 7.646, 7.585], [4.928, 4.881, 1.19], [4.902, 7.914, 7.18], [8.404, 8.548, 0.299], [10.145, 7.449, 2.585], [9.559, 1.722, 0.142], [6.922, 3.2, 0.875], [1.959, 9.911, 8.998], [7.528, 3.361, 6.472], [4.116, 7.548, 2.416]], "Sn": [[3.614, 5.503, 2.583], [6.547, 4.309, 2.465], [3.495, 3.66, 7.498], [4.294, 8.741, 0.79], [3.233, 8.467, 8.259], [3.478, 1.526, 1.78], [8.994, 4.166, 5.323], [0.924, 0.181, 10.542], [9.657, 5.519, 2.805], [9.212, 1.339, 8.702], [8.331, 7.055, 7.133], [6.155, 0.035, 3.344], [2.214, 6.008, 10.017], [9.833, 8.169, 9.522], [5.033, 1.177, 9.071], [6.218, 9.391, 6.53], [1.763, 0.466, 7.377], [7.348, 6.539, 0.262], [1.239, 8.114, 1.808]]}}, "structure_relaxed_by_dft": {"cubic_cell_side_angstrom": 10.621, "positions_angstrom": {"Al": [[5.238, 6.306, 6.372], [5.099, 3.95, 10.275], [1.932, 4.957, 5.33], [7.053, 7.243, 4.0], [9.279, 0.795, 5.299]], "Ga": [[6.485, 1.875, 6.14], [7.151, 4.234, 8.192], [7.755, 1.624, 0.711], [6.944, 9.386, 9.812], [4.129, 3.021, 4.335], [0.429, 5.783, 7.735], [0.976, 10.335, 4.086]], "In": [[9.935, 3.834, 10.611], [8.891, 9.34, 2.303], [3.682, 8.189, 4.438], [0.961, 2.867, 3.486]], "O": [[0.57, 1.585, 8.584], [6.393, 5.144, 9.737], [5.024, 1.824, 3.192], [9.407, 5.273, 6.94], [7.062, 8.798, 3.133], [2.443, 3.274, 5.056], [0.777, 7.578, 10.474], [5.538, 3.122, 8.568], [6.055, 8.069, 0.159], [2.678, 6.162, 4.273], [3.499, 4.476, 9.428], [8.901, 5.436, 0.889], [6.736, 5.786, 7.102], [7.631, 0.45, 2.038], [0.082, 3.963, 1.958], [4.73, 9.833, 9.466], [8.437, 6.117, 4.493], [9.735, 10.305, 3.98], [4.759, 10.402, 1.81], [3.244, 1.705, 8.033], [2.056, 6.123, 1.422], [8.582, 3.285, 8.965], [7.307, 0.82, 4.835], [7.107, 0.672, 9.776], [7.605, 8.224, 5.625], [5.846, 0.537, 7.302], [2.977, 3.452, 2.561], [1.514, 4.47, 6.984], [0.567, 0.357, 5.812], [0.541, 5.029, 9.472], [9.89, 10.13, 9.379], [3.904, 5.246, 6.458], [1.916, 1.704, 0.548], [3.645, 7.43, 9.975], [8.257, 3.855, 3.361], [1.815, 8.757, 3.691], [8.589, 0.779, 6.931], [0.101, 9.833, 1.473], [2.465, 9.477, 0.938], [9.905, 2.419, 4.877], [2.883, 9.542, 6.584], [0.241, 4.89, 4.482], [8.498, 6.645, 9.155], [2.049, 6.826, 8.094], [5.464, 6.989, 4.781], [4.813, 2.665, 6.004], [2.001, 1.037, 3.277], [5.096, 4.565, 3.822], [7.396, 8.835, 8.108], [6.957, 6.284, 2.329], [5.059, 9.788, 4.842], [4.594, 2.174, 0.136], [10.229, 7.652, 7.546], [4.915, 4.87, 1.189], [4.888, 7.896, 7.171], [8.406, 8.527, 0.301], [10.124, 7.434, 2.579], [9.554, 1.716, 0.147], [6.911, 3.207, 0.858], [1.906, 9.877, 8.974], [7.507, 3.369, 6.449], [4.102, 7.53, 2.414]], "Sn": [[3.603, 5.487, 2.583], [6.523, 4.289, 2.466], [3.488, 3.644, 7.492], [4.293, 8.722, 0.79], [3.237, 8.469, 8.263], [3.469, 1.523, 1.773], [8.981, 4.157, 5.309], [0.901, 0.194, 10.522], [9.639, 5.507, 2.799], [9.19, 1.35, 8.674], [8.323, 7.05, 7.103], [6.139, 0.035, 3.327], [2.222, 5.989, 9.998], [9.83, 8.154, 9.488], [5.021, 1.162, 9.06], [6.194, 9.365, 6.507], [1.755, 0.467, 7.355], [7.338, 6.522, 0.256], [1.247, 8.097, 1.806]]}}, "run_times": ["r²SCAN response to a field in our DFT code, 4 runs (97 atoms): 24 to 33 s each on one H100."]}